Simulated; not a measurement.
{"film": "amorphous In–Ga–Zn oxide (In:Ga:Zn = 4:1:1)", "defect": "one added H", "method": "Plane-wave PAW DFT in VASP 6.6.1, with the potentials In_d, Ga_d_GW, Zn, O and H, at 450 eV, in a periodic amorphous cell of about 72 metal atoms, made self-consistent at the one k-point (¼, ¼, ¼). Each run begins with a rough one in PBEsol, which in a charged cell gives a BRMIX warning, as it starts from neutral atoms. Every run is a single point at a structure that r²SCAN relaxed in our DFT code, in a cell that a learned potential had quenched. A defect's structure is a minimum from a search about one site. It needn't be the lowest there, nor its charge the stable one. The cell has one defect for about 100 O, and a uniform background cancels any charge. Its O are matched to the perfect film's by the least movement, which also names any vacant site, and a distance from the defect is from the nearest of that site and its H. r²SCAN and LAK are meta-GGAs, and HSE06 is a screened hybrid. A quadrupole coupling, as NMR sees it, is C_Q = eQV_zz/h, where V_zz is the largest principal value in size of the electric field gradient at the nucleus, with the atoms at rest and no spin. η is that tensor's asymmetry, from 0 to 1, and near 1 the sign of C_Q means little. Q is 2.85783 for ²H, −25.58 for ¹⁷O, 772 for ¹¹⁵In, 107 for ⁷¹Ga and 122 for ⁶⁷Zn, in mb (Pyykkö, Mol. Phys. 116, 1328, 2018), the last good to 8%. The cores are frozen, so their polarisation is left out. The atoms described are any H, any hydroxyl's O, the nearest metal to any H on metal and, where electrons are trapped, the nearby metal or pair of metals whose spheres gain most s electrons in r²SCAN. Beside an H, those must also match the metals that hold the electrons in our DFT code. If that leaves no O or no metal, the most changed one is added, which is that within 4 Å whose 1s level the defect moves most, up or down. In, Ga and Zn count as bonded to O within 2.65, 2.35 and 2.5 Å, and to H within 2.45, 2.2 and 2.25, and H to O within 1.3.", "film's_making": "The film is modelled by 7 cubic, periodic and stoichiometric cells of 174 atoms, with no surface and no hydrogen of their own. A learned potential cooled each from a melt, at 10 K/ps from 1,900 to 700 K, at no pressure. 1 more of this film's cells was dropped for beginning to crystallise. r²SCAN relaxed the cells to zero pressure, though a cube keeps a shear stress of about 1 GPa, and aged them: it put a vacancy (neutral, and +2) or a proton at each O, or a hydride beside each metal atom, relaxed, undid that and relaxed again, and kept any form that was over 0.04 eV lower with no O–O or metal–metal bond. A wider search can still find lower ones. A sputtered or ALD film isn't made so, and its structure may differ.", "known_errors": "Against PySCF's r²SCAN with all electrons in 11 small molecules, the gradients at In, Ga and Zn were on average 10 to 12% too small with the usual potentials, and 2 to 4% with semicore ones, which free the next s and p shells. With either they were about 4% too small at O, and 3% too large at H. In four cells of amorphous InGaZnO₄, semicore potentials raised In's by 10%, Ga's by 9% and Zn's by 4%. No value here is corrected for that. In five defects' cells with the usual potentials, a cutoff of 600 eV or four k-points moved an element's in r²SCAN by under 1% on average. No larger cell was tried, and no second code has repeated a film.", "lab_check": "Against seven measured couplings of Zn, Ga and O in crystalline oxides and hydroxides, r²SCAN's median miss was 20%, which misses our bar of 15%, LAK's 20% and HSE06's 18%. r²SCAN's were 20 to 26% too small at three Ga, 43% at the one Zn, and up to 17% too large at three O. With semicore potentials, which we tried afterwards, its median miss was 18%. We found none at In or H, or in a film.", "series": "Quadrupole couplings: added H atoms in amorphous In–Ga–Zn oxide (In:Ga:Zn = 4:1:1)", "cell": {"name": "cell 5, site 157", "atoms_with_no_defect": "In48 Ga12 Zn12 O102", "side_Å": 13.17, "film's_density_g/cm³": 6.37}, "charge": "−1", "hydrogen_is": "a hydroxyl", "atoms_within_4_Å_of_the_defect_or_described_below,_by_their_numbers_in_this_cell,_xyz_in_Å": "H 174: 0.00 0.00 0.00; O 110: 0.58 -0.78 -0.31; O 144: -1.15 1.05 0.30; Ga 51: -0.38 1.57 1.88; Ga 48: -0.31 -2.47 -0.01; In 38: -2.42 -0.13 -0.89; In 27: 1.27 0.07 -2.36; O 86: 2.00 1.50 -1.03; In 19: 2.62 -0.98 0.49; O 122: 0.14 0.15 2.89; O 73: -1.19 0.07 -2.65; O 126: -1.66 -2.15 -1.31; O 74: -1.36 -2.45 1.48; O 157: 1.51 -2.33 1.81; O 143: 1.30 2.30 2.01; Zn 64: 0.82 3.04 -1.60; In 12: -0.15 -1.86 3.06; O 115: 1.00 -1.91 -3.05; In 35: -2.42 3.07 0.15; O 151: -3.33 1.68 -1.21; O 77: 0.61 -3.85 -0.68; O 108: 0.76 1.83 -3.45; In 5: 4.69 -2.72 -0.11", "about_this_form": ["This form is a minimum in r²SCAN, but not in HSE06. Relaxing it in HSE06 in our DFT code led to another structure, with a move of 0.5 Å and a formation energy about 0.3 eV lower. All values here, HSE06's included, are at r²SCAN's structure.", "Its H is bonded as at charge +1, and metals nearby trap the two further electrons. Except in Ga-rich films with no In, such forms nearly always lie over their site's form at +1 in HSE06, even with the Fermi level at the conduction edge."], "nuclei": [{"nucleus": "²H of atom 174", "is": "a hydroxyl's H", "neighbours_(and_how_many_O_each_metal_has)": "nearest O at 1.019 and 1.58 Å; its O has Ga at 1.94 Å (4 O), In at 2.20 Å (3 O), In at 2.32 Å (6 O)", "C_Q_MHz": {"r²SCAN": 0.155, "LAK": 0.151, "HSE06": 0.155}, "η": {"r²SCAN": 0.06, "LAK": 0.06, "HSE06": 0.06}}, {"nucleus": "¹⁷O of atom 110", "is": "a hydroxyl's O", "neighbours_(and_how_many_O_each_metal_has)": "Ga at 1.94 Å (4 O), In at 2.20 Å (3 O), In at 2.32 Å (6 O); H at 1.019 Å", "from_the_defect_Å": 1.02, "in_the_perfect_film": "Ga at 1.89 Å (5 O), In at 2.06 Å (5 O), In at 2.14 Å (6 O)", "moved_from_there_Å": 0.5, "in_the_perfect_film_in_r²SCAN": {"C_Q_MHz": 4.84, "η": 0.55}, "C_Q_MHz": {"r²SCAN": -3.89, "LAK": -4.16, "HSE06": -3.87}, "η": {"r²SCAN": 0.96, "LAK": 0.85, "HSE06": 1.0}}, {"nucleus": "¹¹⁵In of atom 19", "is": "a metal with a share of the trapped electrons", "neighbours": "O at 2.11, 2.18 and 2.20 Å; nearest metal In at 2.77 Å", "from_the_defect_Å": 2.84, "in_the_perfect_film": "O at 2.06, 2.07, 2.11, 2.15 and 2.47 Å; nearest metal Ga at 3.01 Å", "moved_from_there_Å": 1.33, "s_electrons_gained_in_r²SCAN": 0.19, "in_the_perfect_film_in_r²SCAN": {"C_Q_MHz": 271, "η": 0.27}, "C_Q_MHz": {"r²SCAN": 291, "LAK": 297, "HSE06": 307}, "η": {"r²SCAN": 0.37, "LAK": 0.47, "HSE06": 0.39}}, {"nucleus": "¹¹⁵In of atom 5", "is": "a metal with a share of the trapped electrons", "neighbours": "O at 2.09, 2.14, 2.15 and 2.20 Å; nearest metal In at 2.77 Å", "from_the_defect_Å": 5.42, "in_the_perfect_film": "O at 2.10, 2.11, 2.11, 2.14 and 2.26 Å; nearest metal In at 3.36 Å", "moved_from_there_Å": 0.29, "s_electrons_gained_in_r²SCAN": 0.07, "in_the_perfect_film_in_r²SCAN": {"C_Q_MHz": 256, "η": 0.42}, "C_Q_MHz": {"r²SCAN": 312, "LAK": 315, "HSE06": 328}, "η": {"r²SCAN": 0.38, "LAK": 0.44, "HSE06": 0.38}}], "other_atoms_within_4_Å": {"columns": "the atom (and its neighbours), its distance from the defect in Å, C_Q in MHz in the perfect film in r²SCAN, the same here in r²SCAN, LAK and HSE06, and η here in r²SCAN", "rows": ["O 144 (In2Ga) 1.58 -3.69 -3.98 -3.62 -4.24 0.69", "Ga 51 (4 O) 2.48 25.6 24.1 24.0 25.0 0.51", "Ga 48 (4 O, was 5 O) 2.49 15.3 -23.9 -24.2 -25.0 0.71", "In 38 (5 O) 2.58 -172 220 216 231 0.70", "In 27 (6 O) 2.68 193 -245 -245 -259 0.42", "O 86 (InGaZn, was In2GaZn) 2.71 3.25 3.65 3.44 3.78 0.80", "O 122 (In2Ga) 2.90 4.42 4.53 4.22 4.74 0.79", "O 73 (In4) 2.90 -1.62 1.59 1.38 1.75 0.88", "O 126 (In2GaZn) 3.01 -0.84 -0.92 -0.88 -0.98 0.43", "O 74 (In2Ga) 3.17 4.84 5.23 4.80 5.49 0.60", "O 157 (In2Ga, was InGa2) 3.31 3.88 4.01 3.71 4.23 0.13", "O 143 (In2Ga, was In3Ga) 3.32 1.80 4.01 3.66 4.26 0.78", "Zn 64 (5 O) 3.53 18.0 22.1 22.5 22.1 0.81", "In 12 (5 O) 3.58 -313 -275 -272 -291 0.96", "O 115 (In3Zn) 3.73 -1.38 1.70 1.61 1.76 0.51", "In 35 (6 O) 3.91 -90 -163 -162 -170 0.66", "O 151 (In2Ga) 3.93 3.71 4.30 3.93 4.54 0.23", "O 77 (Ga2Zn, was Ga2Zn2) 3.95 -3.96 4.52 4.28 -4.71 0.98", "O 108 (In3Zn) 3.98 -2.39 -2.08 -2.01 -2.19 0.37"]}, "run_times": ["r²SCAN ground state, with core levels and field gradients, in VASP, 2 runs (174 to 175 atoms): 583 to 1,000 s each on 16 vCPUs (AMD EPYC).", "LAK ground state, with core levels and field gradients, in VASP (175 atoms): 968 s on 16 vCPUs (AMD EPYC).", "HSE06 ground state, with core levels and field gradients, in VASP (175 atoms): 1,865 s on 16 vCPUs (Intel Xeon)."]}